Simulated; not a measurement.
{"formula": "Y2IrPtSi4", "space_group": "Amm2", "property": "core-level binding energy in X-ray photoemission", "of": {"line": "Y 3d5/2"}, "method": {"name": "HSE06 without the valence electrons' spin–orbit coupling, with a core electron lifted to the Fermi level on one atom in a supercell of 48 atoms, and the valence electrons relaxed (ΔSCF)", "program": "dft", "known_error": "In our tests without moments, this calculation in HSE06 put 15 measured lines of elements past Ti too low by 0.4 to 2.8 eV, so only differences between one element's crystals should be set against measurements."}, "notes": ["The sites of Y are numbered as the structure lists them, and a value without a site is the mean over its atoms.", "The energies are the calculation's own, with no measured line to set their scale. In the supercell, the DFT code's search for a lower state of the electrons was off. Satellites, vibrations and surfaces are left out."], "structure": {"cell": {"a": 4.166, "b": 4.131, "c": 16.723}, "sites": [["Y", "2a", 0, 0, 0], ["Y", "2b", 0.5, 0, 0.2094], ["Ir", "2a", 0, 0, 0.7833], ["Pt", "2b", 0.5, 0, 0.4311], ["Si", "2a", 0, 0, 0.355], ["Si", "2a", 0, 0, 0.6435], ["Si", "2b", 0.5, 0, 0.5719], ["Si", "2b", 0.5, 0, 0.8534]], "relaxed_in": "r²SCAN", "starting_structure": "a calculated one from the Open Quantum Materials Database"}, "values": {"binding_energy_from_the_fermi_level_eV": 155.28, "binding_energy_from_the_fermi_level_by_site_eV": {"Y1": 155.34, "Y2": 155.21}, "counted_from": "the Fermi level"}, "ground_state": {"method": "r²SCAN", "program": "dft", "energy_above_hull_meV_per_atom": 22, "magnetic_order": "none"}, "notes_on_the_results": {"notes": ["The same calculation in plain r²SCAN gives a mean of 156.67 eV. Part of that difference is the core's own, and alike in all of the element's crystals."]}, "run_times": {"this_property": ["HSE06 single point (8 atoms, 216 k-points): 49 s on 16 vCPUs (Intel Xeon).", "HSE06 ΔSCF core-level binding energy from a ground state and a spin-polarised core-hole run, 2 runs (48 atoms, 36 k-points): 24 to 31 min each on 32 vCPUs (Intel Xeon).", "r²SCAN single point (8 atoms, 216 k-points): 18 s on 4 vCPUs (Intel Xeon).", "r²SCAN ΔSCF core-level binding energy from a ground state and a spin-polarised core-hole run, 2 runs (48 atoms, 36 k-points): 3.7 to 4.0 min each on 16 vCPUs (Intel Xeon).", "Together these used 32 vCPU-hours."]}}